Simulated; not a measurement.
{"formula": "CoNi2Pt", "space_group": "I-4m2", "property": "relaxed structure and formation energy", "method": {"name": "r²SCAN", "program": "dft", "known_error": "On magnetic metals in our tests, it missed measured formation enthalpies by 0.08 eV per atom and volumes by 2% on average. Its competing phases and elements may have used any of our builds. Put on one zero, their energies agreed within 0.13 meV per atom in nine of ten, but about one magnetic run in fifty ended in another state."}, "notes": ["A learned potential took the relaxation's first steps, and DFT finished it. No distortion of lower symmetry was looked for, except any that an order of spins or orbitals brings, so the crystal may be unstable against one.", "The values with spin–orbit coupling rest on a further run, with no atom moved and the spins started along c. All the others leave it out.", "The hull is built from a list of measured and predicted phases of these elements, in the same method. Most of those were relaxed by a learned potential and then loosely by DFT, which in a few left the potential's cell as it was.", "In our tests the cohesive energies of 22 transition metals missed by 0.4 eV per atom on average, and a compound carries its elements' errors in proportion.", "The states at the Fermi level are averaged over about 0.1 eV.", "A label such as Ni1 counts that element's sites, in the structure's order.", "The formation energy is relative to ferromagnetic fcc Co (lower in r²SCAN than its usual form), ferromagnetic fcc Ni and fcc Pt.", "Our list of phases has no other structure of this formula, so none was compared.", "r²SCAN puts the magnetic metals Cr, Fe and Co too low in energy beside many of their compounds, so one that has been made can seem unstable, most of all where that element is among its competing phases. In our tests, the formation energies of CoSb, Co₂P, Zr₂Co, HfCo₂, FeGe, FeSi and Cr₃Si lay about 0.1 to 0.2 eV per atom above measured ones, but those of Pt's alloys with Cr or Fe (CrPt₃, FePt, FePt₃ and Fe₃Pt) lay about as far below.", "r²SCAN can give a metal moments that are too large, or that the real one lacks, and can choose the wrong order."], "values": {"formation_energy_eV_per_atom": -0.085, "energy_above_hull_meV_per_atom": 19, "cohesive_energy_eV_per_atom": 5.01, "band_gap_eV": 0.0, "states_at_fermi_level_per_eV_per_atom": 1.01, "unenhanced_sommerfeld_coefficient_mJ_per_K2_per_mol_of_atoms": 2.38, "density_g_per_cm3": 12.9, "volume_Å3_per_atom": 11.96, "magnetic_order": "ferromagnetic", "kind_of_order_is_decided_in_this_method": true, "net_moment_μB_per_formula_unit": 3.87, "formation_energy_with_spin_orbit_eV_per_atom": -0.082, "band_gap_with_spin_orbit_eV": 0.0, "states_at_fermi_level_with_spin_orbit_per_eV_per_atom": 0.99, "dimensions_of_bonding": 3, "is_polar": false, "nearest_neighbours_Å": {"Co–Ni": 2.56, "Co–Pt": 2.56, "Ni–Ni": 2.56}, "neighbours": {"Co": "8 Ni (4 at 2.56 and 4 at 2.57 Å) and 4 Pt at 2.56 Å [cuboctahedron]", "Ni1": "4 Ni at 2.56 Å, 4 Pt at 2.56 Å and 4 Co at 2.57 Å [cuboctahedron]", "Ni2": "4 Co at 2.56 Å, 4 Ni at 2.56 Å and 4 Pt at 2.57 Å [cuboctahedron]", "Pt": "4 Co at 2.56 Å and 8 Ni (4 at 2.56 and 4 at 2.57 Å) [cuboctahedron]"}, "shortest_distances_of_other_pairs_Å": {"Co–Co": 3.63, "Pt–Pt": 3.63}, "lowest_mixture_of_other_formulas": [{"formula": "Ni3Pt", "space_group": "Pm-3m", "share_of_atoms": 0.5, "formation_energy_eV_per_atom": -0.09, "structure_is_from": "the Materials Project"}, {"formula": "Co2NiPt", "space_group": "Cmcm", "share_of_atoms": 0.5, "formation_energy_eV_per_atom": -0.117, "structure_is_from": "our own calculations"}], "energy_above_that_mixture_meV_per_atom": 19}, "structure": {"cell": {"a": 3.635, "c": 7.239}, "sites": [["Co", "2a", 0, 0, 0], ["Ni", "2b", 0, 0, 0.5], ["Ni", "2c", 0, 0.5, 0.25], ["Pt", "2d", 0, 0.5, 0.75]], "relaxed_in": "r²SCAN", "before_relaxation": {"source": "a calculated one from the Alexandria database", "space_group": "I-4m2", "cell": {"a": 3.653, "c": 7.33}, "sites": [["Co", "2a", 0, 0, 0], ["Ni", "2b", 0, 0, 0.5], ["Ni", "2c", 0, 0.5, 0.25], ["Pt", "2d", 0, 0.5, 0.75]]}}, "notes_on_the_results": {"notes": ["The relaxed crystal is itself among the listed phases, one from Alexandria."]}, "run_times": {"relaxation_and_ground_state": ["The learned potential PET-OMat, first guess at the structure, which DFT may not use (4 atoms): 10 s on 4 vCPUs (AMD EPYC).", "r²SCAN single point, 11 runs: from 7 s (4 atoms, 972 k-points, light settings) to 57 s (8 atoms, 968 k-points, spin-polarised) on 4 vCPUs (AMD EPYC), summing to 3.7 min.", "r²SCAN single point, 6 runs (spin-polarised): from 18 s (8 atoms, 512 k-points, light settings) to 67 s (8 atoms, 960 k-points) on 16 vCPUs (AMD EPYC), summing to 3.3 min.", "r²SCAN relaxation (4 atoms, 800 k-points, spin-polarised, 5 steps): 20 s on 4 vCPUs (AMD EPYC).", "r²SCAN relaxation, 3 runs (spin-polarised): from 13 s (8 atoms, 384 k-points, 4 steps) to 21 s (8 atoms, 384 k-points, 6 steps) on 16 vCPUs (AMD EPYC), summing to 54 s.", "r²SCAN single point (8 atoms, 512 k-points, spin-polarised, light settings): 2.7 min on 16 vCPUs (AMD EPYC).", "r²SCAN single point with band energies (4 atoms, 4,500 k-points, bands at 392 k-points, spin-polarised): 22 s on 16 vCPUs (AMD EPYC).", "r²SCAN single point with density of states (4 atoms, 3,456 k-points, spin-polarised): 19 s on 16 vCPUs (AMD EPYC).", "r²SCAN+SOC single point with density of states (4 atoms, 3,456 k-points): 59 s on 16 vCPUs (AMD EPYC).", "Together these used 2.6 vCPU-hours."]}}